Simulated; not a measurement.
{"formula": "C12H16Br2CuN8", "space_group": "C2/c", "property": "effective masses", "method": {"name": "r²SCAN+rVV10 without spin–orbit coupling or phonons, as the bare bands' conductivity masses, averaged over each edge's carriers at 300 K", "program": "The DFT code and BoltzTraP2 26.3.1"}, "notes": ["A carrier's mass is the harmonic mean over directions.", "The distance to the next band is the least at one k-point, among the states within 0.1 eV of the edge.", "A density-of-states mass is that of one band with both spins which would hold as many carriers.", "The moments are held in their order, which a real crystal may have lost at 300 K. Another order, even of nearly the same energy, can halve or double a heavy mass.", "Values are capped at 50 mₑ. A heavier mass is only rough, and the interpolation's noise can make it far too light.", "Coordinates of k are in the reciprocal axes of the conventional cell.", "The remaining notes are on the crystal's structure and ground state.", "Without a U, the gap in r²SCAN+rVV10 of a compound with moments on an open d shell can be several times too narrow.", "r²SCAN+rVV10 can choose the wrong magnetic order, or give one to a crystal that really has none."], "caution": "Some of these results are doubtful; see the notes after them.", "values": {"electron_mass_mₑ": "over 50", "electron_masses_by_direction_mₑ": {"at 10° from c": "over 50", "along b": "over 50", "at 10° from the normal to the bc plane": "over 50"}, "electron_density_of_states_mass_mₑ": 16, "effective_density_of_conduction_states_at_300_K_per_cm3": 1.6e+21, "conduction_bottom_at": "zone-boundary point k = (1, 0, 0)", "distance_to_the_next_conduction_band_of_its_spin_eV": 0.0, "distance_to_the_conduction_bottom_of_the_other_spin_eV": 2.18, "hole_mass_mₑ": "over 50", "hole_masses_by_direction_mₑ": {"at 8° from [10−1]": "over 50", "along b": "over 50", "at 6° from [101]": "over 50"}, "hole_density_of_states_mass_mₑ": 16, "effective_density_of_valence_states_at_300_K_per_cm3": 1.7e+21, "valence_top_at": "zone-boundary point k = (0.5, 0.5, −0.5)", "distance_to_the_next_valence_band_of_its_spin_eV": 0.0, "distance_to_the_valence_top_of_the_other_spin_eV": 0.42}, "structure": {"cell": {"a": 14.462, "b": 8.921, "c": 14.005, "beta": 116.55}, "sites": [["Cu", "4c", 0.25, 0.25, 0], ["C", "8f", 0.0316, 0.0188, 0.6366], ["C", "8f", 0.0254, 0.1478, 0.8946], ["C", "8f", 0.1342, 0.0364, 0.4368], ["C", "8f", 0.1677, 0.3291, 0.1542], ["C", "8f", 0.1951, 0.3097, 0.7706], ["C", "8f", 0.2276, 0.2804, 0.6947], ["N", "8f", 0.0388, 0.0955, 0.3907], ["N", "8f", 0.1286, 0.1115, 0.9401], ["N", "8f", 0.1855, 0.3068, 0.256], ["N", "8f", 0.2389, 0.2591, 0.1358], ["H", "8f", 0.0009, 0.2628, 0.8881], ["H", "8f", 0.026, 0.2084, 0.3836], ["H", "8f", 0.1138, -0.0007, 0.675], ["H", "8f", 0.1047, 0.3953, 0.0973], ["H", "8f", 0.1454, 0.3546, 0.2931], ["H", "8f", 0.1297, 0.3737, 0.7652], ["H", "8f", 0.2048, 0.1005, 0.4681], ["H", "8f", 0.196, 0.313, 0.6119], ["Br", "8f", 0.0927, 0.4581, 0.414]], "relaxed_in": "r²SCAN+rVV10", "starting_structure": "a measured one from the Crystallography Open Database"}, "ground_state": {"method": "r²SCAN+rVV10", "program": "dft", "energy_above_hull_meV_per_atom": 178, "magnetic_order": "ferromagnetic", "kind_of_order_is_decided_in_this_method": false}, "notes_on_the_results": {"notes": ["Electrons, whose edge lies at the zone-boundary point k = (1, 0, 0): 170 mₑ at 10° from c, 430 along b and 960 at 10° from the normal to the bc plane, with a harmonic mean of 320. Their density-of-states mass, that of one band with both spins which would hold as many carriers as all their valleys do, is 15.7 mₑ. At the edge's own wavevector, the next band of its spin lies 0.02 eV higher. Among the states within 0.1 eV of the edge, that vertical distance falls to zero. The other spin's edge lies about 2.18 eV higher.", "Holes, whose edge lies at the zone-boundary point k = (0.5, 0.5, −0.5): 80 mₑ at 8° from [10−1], 680 along b and 720 at 6° from [101], with a harmonic mean of 200. Their density-of-states mass, that of one band with both spins which would hold as many carriers as all their valleys do, is 16.4 mₑ. At the edge's own wavevector, the next band of its spin lies 0.02 eV lower. Among the states within 0.1 eV of the edge, that vertical distance falls to zero. The other spin's edge lies about 0.42 eV lower.", "HSE06 puts the conduction bottom at Γ, so the electrons' masses may differ from these.", "HSE06 puts the valence top at Γ, so the holes' masses may differ from these.", "The gap of these bands, 1.95 eV, is well under HSE06's, 4.00, but HSE06 can overstate the gaps of such compounds, so either may be the nearer.", "The interpolation failed our checks on a uniform k-mesh of 75 points, so these masses are from one of 576, with any finer points near the band edges.", "The remaining notes are on the crystal's structure and ground state.", "Its volume ends 5% smaller than in the measured structure from which it began. The calculation leaves out thermal and zero-point expansion.", "The magnetic order is undecided, since the lowest states are too close to rank with confidence. The spins lie 7.5 Å or more apart and hardly couple, so they would be paramagnetic at all but the lowest temperatures."], "on_the_method": {"known_error": "We have no test on magnets or on crystals of molecules or on bands as narrow as its electrons' and holes', whose masses depend strongly on the functional, and whose real carriers often hop as small polarons."}}, "run_times": {"this_property": ["r²SCAN+rVV10 single point with band energies, 15 runs (78 atoms, 63 k-points, spin-polarised): from 44 s (bands at 1 k-point) to 11 min (bands at 320 k-points) on 16 vCPUs (Intel Xeon), summing to 60 min.", "BoltzTraP2, band interpolation and Boltzmann transport, 3 runs (78 atoms, 7 bands): from 2 s (83 irreducible k-points) to 4 s (483 irreducible k-points) on 4 vCPUs (AMD EPYC), summing to 9 s.", "Together these used 16 vCPU-hours."]}}